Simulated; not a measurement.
{"formula": "ZrFe2B2", "space_group": "I4/mmm", "property": "optical response and colour of a metal", "method": {"name": "r²SCAN", "program": "dft", "known_error": "In our tests on 21 metals, its reflectance near 633 nm missed the measured one by 4 percentage points in the median, but by 19 to 28 in copper, TiN and AuAl₂, and in an earlier test by 38 in VN."}, "notes": ["The spectrum is that of independent particles, without local fields or spin–orbit coupling. The free electrons' damping isn't calculated, but taken as 0.1 eV. The transitions between bands are smeared by 0.1 eV, and their lifetimes, which would smooth peaks and dips, are left out.", "A reflectance is a flat surface's at normal incidence, and the colour is that of its mirror reflection in daylight. They and ε are means over polarisations. The film is free-standing and has that mean ε, and the sunlight is AM1.5G. The sphere is far smaller than the wavelength, and a value for a range is a mean over photon energy.", "These are the figures of the magnetic order that is given, and can change much with that order. The plasma energy and colour can be far off if the moments are false.", "The lowest plasmon is taken as the first energy at which ε₁ rises through zero with an ε₂ under 2, or under 5 if that zero is sharp. The strongest peak of energy loss can lie far higher. Over 8 eV ε₁ often grazes zero, so the plasmon can be many eV wide, and another zero could have counted. Its energy hasn't been tested against measurement.", "The remaining notes are on the crystal's structure and ground state.", "r²SCAN puts the magnetic metals Cr, Fe and Co too low in energy beside many of their compounds, so one that has been made can seem unstable, most of all where that element is among its competing phases.", "r²SCAN can give a metal moments that are too large, or that the real one lacks, and can choose the wrong order."], "values": {"unscreened_plasma_energy_of_free_electrons_eV": 4.39, "least_unscreened_plasma_energy_over_polarisations_eV": 3.89, "polarisation_of_plasmon_and_onset": "along c", "lowest_plasmon_eV": 20.23, "interband_onset_eV": null, "reflectance_percent": {"450 nm": 52, "550 nm": 53, "633 nm": 56, "650 nm": 57}, "permittivity_at_633_nm": {"ε1": -2.3, "ε2": 20}, "interband_ε2": {"0.5 eV": 50, "0.75 eV": 51, "1 eV": 44, "1.25 eV": 35, "1.5 eV": 27, "2 eV": 19, "3 eV": 14, "5 eV": 9.2}, "plasmonic_quality_−ε1/ε2_at_633_nm": 0.11, "colour_CIELAB": {"L*": 78, "a*": 1, "b*": 2, "C*": 2}, "sunlight_absorbed_by_an_opaque_piece_percent": 40, "daylight_through_a_10_nm_film_percent": 24, "width_of_hyperbolic_range_eV": 0.0, "absorption_of_a_small_sphere_in_water_um2_per_um3": {"400 to 700 nm": 15, "700 to 1350 nm": 4.5}, "mean_interband_ε2_from_800_to_2500_nm": 42}, "structure": {"cell": {"a": 3.394, "c": 9.26}, "sites": [["Zr", "2a", 0, 0, 0], ["Fe", "4d", 0, 0.5, 0.25], ["B", "4e", 0, 0, 0.4029]], "relaxed_in": "r²SCAN", "starting_structure": "a calculated one from the Open Quantum Materials Database"}, "ground_state": {"method": "r²SCAN", "program": "dft", "energy_above_hull_meV_per_atom": 89, "magnetic_order": "ferromagnetic"}, "notes_on_the_results": {"notes": ["The free electrons' plasma energy is 4.39 eV (3.9 across c and 5.3 along c). The plasmon is given for light polarised along c, where the crystal conducts best. That polarisation's ε₁ first rises through zero at 3.47 eV, but with an ε₂ of 9.0 that is too damped to count as a plasmon. The lowest zero that is sharp, or has little loss, is the plasmon at 20.23 eV.", "For light polarised along c, the ε₂ of the transitions between bands is already over 1 at 0.3 eV, the lowest energy that is looked at, so no onset is given. A clear window, in which it stays under 1 just above the plasmon, is looked for only where the plasmon lies under 5 eV.", "At 633 nm, depending on the polarisation, it reflects 55% across c and 59% along c, a contrast of 4 points.", "The absorption of a small sphere of it in water has no strong, clear peak between 0.5 and 5 eV, but rises to 52 μm² per μm³ by 5 eV. The sphere's plasmon needs ε₁ near −3.5 and a small ε₂.", "From 4.50 eV to 5.07 eV, ε₁ is negative for one polarisation and positive for another, and that is the widest of several such stretches. But to count as hyperbolic it has to be larger in size than ε₂ in both, and no such range is 0.05 eV wide. Within that stretch it comes nearest at 4.67 eV, where ε is −0.97 + 9.0i across c and 0.95 + 8.4i along c."]}, "run_times": {"this_property": ["r²SCAN single point with independent-particle optics (5 atoms, 1,728 k-points, 62 bands, k·p interpolation between the k-points, spin-polarised): 65 s on 4 vCPUs (AMD EPYC)."]}}